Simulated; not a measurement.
{"formula": "YPd12Sn3", "space_group": "P4/mmm", "property": "relaxed structure and formation energy", "method": {"name": "r²SCAN", "program": "dft", "known_error": "On alloys and other crystals with few anions or none in our tests, it missed measured formation enthalpies by 0.05 eV per atom and volumes by 1.5% on average. Its competing phases and elements may have used any of our builds. Put on one zero, their energies agreed within 0.13 meV per atom in nine of ten, but about one magnetic run in fifty ended in another state."}, "notes": ["A learned potential took the relaxation's first steps, and DFT finished it. No distortion of lower symmetry was looked for, except any that an order of spins or orbitals brings, so the crystal may be unstable against one.", "The values with spin–orbit coupling rest on a further run, with no atom moved. All the others leave it out.", "The hull is built from a list of measured and predicted phases of these elements, in the same method. Most of those were relaxed by a learned potential and then loosely by DFT, which in a few left the potential's cell as it was.", "In our tests the cohesive energies of 22 transition metals missed by 0.4 eV per atom on average, and a compound carries its elements' errors in proportion.", "The states at the Fermi level are averaged over about 0.1 eV.", "A label such as Pd1 counts that element's sites, in the structure's order.", "The formation energy is relative to hcp Y (ferromagnetic in r²SCAN, unlike the real metal; the moments lower that metal by about 40 meV per Y atom), fcc Pd (ferromagnetic in r²SCAN, unlike the real metal; the moments lower that metal by about 10 meV per Pd atom) and grey Sn.", "Our list of phases has no other structure of this formula, so none was compared.", "r²SCAN puts grey tin, the reference for Sn, about 0.1 eV per atom too far below white tin, the metal (against the real difference in Mehl et al., arXiv:2010.07168). So a metal's formation energy can be about 0.1 eV too high for each Sn atom, as our fit to measured intermetallics also finds, with a wide scatter. That changes its energy above the hull only where elemental Sn is a competing phase."], "structure": {"cell": {"a": 4.036, "c": 16.019}, "sites": [["Y", "1a", 0, 0, 0], ["Pd", "1c", 0.5, 0.5, 0], ["Pd", "1d", 0.5, 0.5, 0.5], ["Pd", "2h", 0.5, 0.5, 0.2537], ["Pd", "4i", 0, 0.5, 0.131], ["Pd", "4i", 0, 0.5, 0.3764], ["Sn", "1b", 0, 0, 0.5], ["Sn", "2g", 0, 0, 0.2531]], "relaxed_in": "r²SCAN", "before_relaxation": {"source": "a calculated one from the Alexandria database", "space_group": "P4/mmm", "cell": {"a": 4.071, "c": 16.2}, "sites": [["Y", "1a", 0, 0, 0], ["Pd", "1c", 0.5, 0.5, 0], ["Pd", "1d", 0.5, 0.5, 0.5], ["Pd", "2h", 0.5, 0.5, 0.2535], ["Pd", "4i", 0, 0.5, 0.1306], ["Pd", "4i", 0, 0.5, 0.3762], ["Sn", "1b", 0, 0, 0.5], ["Sn", "2g", 0, 0, 0.2529]]}}, "values": {"formation_energy_eV_per_atom": -0.594, "energy_above_hull_meV_per_atom": 2, "cohesive_energy_eV_per_atom": 4.54, "band_gap_eV": 0.0, "states_at_fermi_level_per_eV_per_atom": 0.13, "unenhanced_sommerfeld_coefficient_mJ_per_K2_per_mol_of_atoms": 0.31, "density_g_per_cm3": 10.96, "volume_Å3_per_atom": 16.31, "magnetic_order": "none", "formation_energy_with_spin_orbit_eV_per_atom": -0.588, "band_gap_with_spin_orbit_eV": 0.0, "states_at_fermi_level_with_spin_orbit_per_eV_per_atom": 0.13, "dimensions_of_bonding": 3, "is_polar": false, "nearest_neighbours_Å": {"Pd–Sn": 2.81, "Pd–Pd": 2.82, "Y–Pd": 2.85}, "neighbours": {"Y": "12 Pd (4 at 2.85 and 8 at 2.91 Å) [cuboctahedron]", "Pd1": "4 Y at 2.85 Å and 8 Pd at 2.91 Å [cuboctahedron]", "Pd2, Pd3 and Pd5": "8 Pd at 2.82 to 2.85 Å and 4 Sn at 2.82 to 2.85 Å [cuboctahedron]", "Pd4": "2 Sn at 2.81 Å, 8 Pd (2 at 2.82, 4 at 2.85 and 2 at 2.91 Å) and 2 Y at 2.91 Å", "Sn1 and Sn2": "12 Pd at 2.81 to 2.85 Å [cuboctahedron]"}, "shortest_distances_of_other_pairs_Å": {"Sn–Sn": 3.96}, "lowest_mixture_of_other_formulas": [{"formula": "Pd3Sn", "space_group": "Pm-3m", "share_of_atoms": 0.75, "formation_energy_eV_per_atom": -0.5, "structure_is_from": "the Materials Project"}, {"formula": "YPd3", "space_group": "Pm-3m", "share_of_atoms": 0.25, "formation_energy_eV_per_atom": -0.883, "structure_is_from": "the Materials Project"}], "energy_above_that_mixture_meV_per_atom": 2}, "notes_on_the_results": {"notes": ["The relaxed crystal is itself among the listed phases, one from Alexandria.", "No lower state came from starting with parallel spins."]}, "run_times": {"relaxation_and_ground_state": ["The learned potential PET-MAD, first guess at the structure, which DFT may not use (16 atoms): 10 s on 4 vCPUs (Intel Xeon).", "r²SCAN single point, 4 runs (16 atoms): from 11 s (32 k-points, spin-polarised) to 26 s (144 k-points, spin-polarised, light settings) on 4 vCPUs (AMD EPYC), summing to 79 s.", "r²SCAN single point (16 atoms, 864 k-points): 17 s on 16 vCPUs (AMD EPYC).", "r²SCAN relaxation (16 atoms, 243 k-points, 4 steps): 12 s on 16 vCPUs (AMD EPYC).", "r²SCAN single point with band energies (16 atoms, 196 k-points, bands at 103 k-points): 17 s on 16 vCPUs (Intel Xeon).", "r²SCAN single point with density of states (16 atoms, 98 k-points, 784-point k-mesh for the density of states): 17 s on 16 vCPUs (Intel Xeon).", "r²SCAN+SOC single point with density of states (16 atoms, 98 k-points, 784-point k-mesh for the density of states): 50 s on 16 vCPUs (AMD EPYC).", "Together these used 36 vCPU-minutes."]}}